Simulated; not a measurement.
{"formula": "Li2O2", "space_group": "Pnma", "property": "phonon spectrum", "method": {"name": "harmonic phonons by finite displacements in r²SCAN", "program": "The DFT code for the forces and phonopy 4.13 for the interpolation, with our own scripts for the force constants and sums", "known_error": "In our tests of r²SCAN on insulators without moments, the highest optical frequency at Γ, without any longitudinal shift, was typically 1.3% from the measured one (91 crystals) and the entropy at 298 K 1.2% (62), with nine in ten within about 6 and 4%, but one soft polar mode was 30% too low."}, "notes": ["The force constants are from frozen waves at 9 distinct wavevectors, on a superlattice that is at least 13 Å across.", "The LO–TO splitting is from Born charges and ε∞ found by perturbation theory with r²SCAN.", "The sums over the modes are given whether or not the crystal survives to each temperature, and leave out anharmonicity and thermal expansion.", "An instability between the calculated wavevectors could be missed, as could a weak one to a uniform strain.", "The Debye temperature is that of a Debye spectrum with the same mean frequency, and can lie far from the usual one, which rests on the sound waves.", "The dispersion's lines are in the reciprocal axes of the conventional cell, and run from Γ up to the wave that doubles the primitive cell. A point with * is interpolated, which is least sure for the lowest branches, and can make a real mode imaginary. At ζ = 0 the longitudinal modes have their shift for that direction.", "Wavevectors q are in the reciprocal axes of the conventional cell.", "The remaining notes are on the crystal's structure and ground state.", "The gap in r²SCAN is typically 20 to 30% too narrow, by our tests."], "caution": "The crystal's structure or ground state is in some doubt; see the notes after the results.", "structure": {"cell": {"a": 5.306, "b": 3.955, "c": 6.134}, "sites": [["Li", "4c", 0.0693, 0.25, 0.1373], ["Li", "4c", 0.0981, 0.25, 0.6104], ["O", "8d", 0.2489, 0.5588, 0.3765]], "relaxed_in": "r²SCAN", "starting_structure": "a calculated one from the Alexandria database"}, "values": {"has_imaginary_modes": false, "highest_frequency_cm-1": 874, "optical_frequencies_at_gamma_cm-1": [91, 103, 106, 211, 214, 228, 263, 267, 273, 285, 287, 287, 306, 332, 335, 335, 336, 342, 350, 354, 360, 362, 362, 374, 379, 395, 399, 405, 412, 427, 431, 433, 445, 448, 468, 471, 507, 529, 598, 605, 606, 872, 872, 873, 873], "frequencies_at_zone_boundary_cm-1": {"q = (0, 0, 1/2)": [74, 74, 102, 102, 144, 144, 220, 220, 239, 239, 269, 269, 287, 287, 306, 306, 332, 332, 340, 340, 341, 341, 348, 348, 377, 377, 378, 378, 383, 383, 389, 389, 436, 436, 455, 455, 488, 488, 492, 492, 578, 578, 666, 666, 872, 872, 873, 873], "q = (1/2, 0, 0)": [84, 84, 99, 99, 152, 152, 227, 227, 240, 240, 255, 255, 276, 276, 279, 279, 306, 306, 307, 307, 340, 340, 351, 351, 375, 375, 385, 385, 409, 409, 424, 424, 431, 431, 448, 448, 482, 482, 494, 494, 611, 611, 654, 654, 872, 872, 873, 873], "q = (1/2, 0, 1/2)": [96, 96, 96, 96, 199, 199, 216, 216, 248, 248, 278, 278, 289, 289, 296, 296, 299, 299, 317, 317, 330, 330, 349, 349, 358, 358, 363, 363, 399, 399, 412, 412, 436, 436, 464, 464, 478, 478, 481, 481, 629, 629, 638, 638, 873, 873, 873, 873], "q = (0, 1/2, 0)": [148, 148, 150, 150, 229, 229, 234, 234, 250, 250, 302, 302, 313, 313, 313, 313, 332, 332, 336, 336, 358, 358, 369, 369, 384, 384, 402, 402, 412, 412, 429, 429, 450, 450, 452, 452, 495, 495, 516, 516, 541, 541, 567, 567, 870, 870, 873, 873], "q = (0, 1/2, 1/2)": [179, 179, 203, 203, 224, 224, 247, 247, 257, 257, 266, 266, 309, 309, 313, 313, 336, 336, 343, 343, 350, 350, 380, 380, 381, 381, 400, 400, 408, 408, 426, 426, 436, 436, 446, 446, 493, 493, 520, 520, 558, 558, 562, 562, 870, 870, 873, 873], "q = (1/2, 1/2, 0)": [191, 191, 191, 191, 229, 229, 229, 229, 267, 267, 267, 267, 301, 301, 301, 301, 316, 316, 316, 316, 357, 357, 357, 357, 394, 394, 394, 394, 413, 413, 413, 413, 449, 449, 449, 449, 502, 502, 502, 502, 579, 579, 579, 579, 871, 871, 871, 871], "q = (1/2, 1/2, 1/2)": [207, 207, 207, 207, 235, 235, 235, 235, 287, 287, 287, 287, 298, 298, 298, 298, 324, 324, 324, 324, 345, 345, 345, 345, 379, 379, 379, 379, 401, 401, 401, 401, 455, 455, 455, 455, 513, 513, 513, 513, 574, 574, 574, 574, 871, 871, 871, 871]}, "dispersion_cm-1": {"(ζ, 0, 0)": {"ζ = 0": [0, 0, 0, 91, 103, 106, 211, 214, 228, 263, 267, 273, 287, 287, 292, 306, 333, 335, 335, 336, 342, 350, 354, 360, 362, 374, 379, 383, 399, 405, 411, 425, 427, 431, 433, 445, 448, 471, 507, 529, 598, 605, 606, 684, 872, 872, 873, 873], "ζ = 1/4*": [48, 81, 94, 101, 102, 134, 205, 223, 243, 248, 253, 256, 273, 281, 293, 303, 308, 311, 328, 332, 338, 339, 364, 365, 368, 376, 381, 392, 408, 410, 416, 419, 427, 431, 444, 445, 446, 482, 504, 515, 603, 607, 623, 677, 872, 873, 873, 873], "ζ = 1/2": [84, 84, 99, 99, 152, 152, 227, 227, 240, 240, 255, 255, 276, 276, 279, 279, 306, 306, 307, 307, 340, 340, 351, 351, 375, 375, 385, 385, 409, 409, 424, 424, 431, 431, 448, 448, 482, 482, 494, 494, 611, 611, 654, 654, 872, 872, 873, 873]}, "(0, ζ, 0)": {"ζ = 0": [0, 0, 0, 91, 103, 106, 211, 214, 228, 263, 267, 285, 287, 287, 306, 333, 335, 335, 336, 342, 350, 352, 354, 360, 362, 374, 379, 395, 399, 405, 411, 427, 431, 433, 445, 448, 468, 471, 507, 520, 529, 598, 605, 606, 872, 872, 873, 873], "ζ = 1/4*": [71, 73, 193, 198, 203, 228, 229, 235, 237, 256, 256, 265, 269, 275, 307, 316, 322, 338, 338, 349, 355, 356, 362, 368, 375, 378, 391, 392, 401, 401, 406, 423, 441, 446, 454, 461, 476, 493, 513, 517, 523, 571, 577, 584, 872, 872, 874, 874], "ζ = 1/2": [148, 148, 150, 150, 229, 229, 234, 234, 250, 250, 302, 302, 313, 313, 313, 313, 332, 332, 336, 336, 358, 358, 369, 369, 384, 384, 402, 402, 412, 412, 429, 429, 450, 450, 452, 452, 495, 495, 516, 516, 541, 541, 567, 567, 870, 870, 873, 873]}, "(0, 0, ζ)": {"ζ = 0": [0, 0, 0, 91, 103, 106, 211, 214, 228, 263, 273, 275, 285, 287, 287, 306, 333, 335, 335, 336, 350, 354, 357, 360, 362, 362, 374, 379, 395, 399, 405, 411, 427, 433, 445, 448, 462, 468, 507, 529, 598, 605, 606, 688, 872, 873, 873, 873], "ζ = 1/4*": [39, 72, 91, 101, 106, 117, 214, 219, 236, 258, 262, 271, 276, 281, 315, 323, 323, 324, 332, 342, 352, 352, 353, 358, 364, 366, 366, 380, 381, 393, 405, 406, 427, 446, 447, 457, 460, 474, 501, 519, 577, 595, 638, 683, 872, 872, 873, 873], "ζ = 1/2": [74, 74, 102, 102, 144, 144, 220, 220, 239, 239, 269, 269, 287, 287, 306, 306, 332, 332, 340, 340, 341, 341, 348, 348, 377, 377, 378, 378, 383, 383, 389, 389, 436, 436, 455, 455, 488, 488, 492, 492, 578, 578, 666, 666, 872, 872, 873, 873]}}, "density_of_states": {"bin_width_cm-1": 50, "percent_of_modes": [0, 1, 3, 5, 11, 11, 14, 17, 10, 8, 4, 5, 2, 0, 0, 0, 0, 8]}, "mean_frequency_cm-1": 400, "mean_frequency_by_element_cm-1": {"Li": 406, "O": 393}, "debye_temperature_of_the_mean_frequency_K": 767, "widest_gap_cm-1": 182, "branch_groups": [{"branches": 44, "range_cm-1": [0, 688], "kinetic_energy_percent": {"Li": 54, "O": 46}}, {"branches": 4, "range_cm-1": [870, 874], "kinetic_energy_percent": {"O": 99}}], "zero_point_energy_meV_per_atom": 74.3, "vibrational_free_energy_meV_per_atom": {"50 K": 74, "100 K": 74, "200 K": 68, "298 K": 56, "600 K": -16, "1000 K": -165}, "vibrational_entropy_J_per_K_mol_atoms": {"50 K": 0.3, "100 K": 2.1, "200 K": 8.6, "298 K": 15.0, "600 K": 29.7, "1000 K": 41.7}, "isochoric_heat_capacity_J_per_K_mol_atoms": {"50 K": 0.9, "100 K": 5.2, "200 K": 13.8, "298 K": 18.3, "600 K": 22.9, "1000 K": 24.1}, "isochoric_specific_heat_at_298_K_J_per_g_K": 1.6, "mean_on_site_force_constant_N_per_m": {"Li": 73, "O": 197}, "rms_displacement_along_one_axis_at_298_K_Å": {"Li": 0.107, "O": 0.091}, "rms_displacement_along_one_axis_at_0_K_Å": {"Li": 0.082, "O": 0.061}, "rms_displacement_by_axis_at_298_K_Å": {"Li": {"a": 0.105, "b": 0.112, "c": 0.104}, "O": {"a": 0.089, "b": 0.094, "c": 0.09}}}, "measured": ["Measured on Li2O2 (P63/mmc): heat capacity 16.88 cal/(mol K) (298 K).", "Measured on Li2O2 (P63/mmc): heat capacity 70.67 J/(mol K) (298 K).", "Measured on Li2O2 (hexagonal, P63/mmc): heat capacity 16.9 cal/(mol K) (298 K).", "Measured on Li2O2 (P63/mmc): highest zone-centre phonon 788 cm⁻¹ (powder, Raman).", "Measured on Li2O2 (P63/mmc): highest zone-centre phonon 790 cm⁻¹ (powder, Raman).", "Measured on Li2O2 (P63/mmc): standard entropy 13.5 cal/(mol K) (298 K)."], "ground_state": {"method": "r²SCAN", "program": "dft", "energy_above_hull_meV_per_atom": 15, "magnetic_order": "none"}, "notes_on_the_results": {"notes": ["The optical frequencies at Γ are without the shift of the longitudinal modes, which takes none above the highest.", "The zone's boundary is listed only where a wave doubles the cell. The softest mode there has 82% of its kinetic energy on O and 18% on Li, and moves the atoms mostly along b. O moves furthest.", "The remaining notes are on the crystal's structure and ground state.", "The crystal lies 15 meV per atom above another structure of this formula, one from the Materials Project in space group P6_3/mmc."]}, "run_times": {"this_property": ["r²SCAN single point, 15 runs (16 atoms, 128 k-points): 11 to 14 s each on 4 vCPUs (AMD EPYC), summing to 3.2 min.", "r²SCAN single point, 69 runs: from 7 s (32 atoms, 64 k-points) to 17 s (64 atoms, 32 k-points) on 16 vCPUs (AMD EPYC), summing to 13 min.", "r²SCAN DFPT permittivity and Born charges with their ground state (16 atoms, 72 k-points, further k-points of its own for the field's response): 12 s on 16 vCPUs (AMD EPYC).", "phonopy, phonon spectrum and thermal properties from given force constants (16 atoms): 9 s on 4 vCPUs (Intel Xeon).", "phonopy, phonon density of states from given force constants (16 atoms): 4 s on 4 vCPUs (Intel Xeon).", "phonopy, phonon dispersion from given force constants (16 atoms): 2 s on 4 vCPUs (Intel Xeon).", "Together these used 3.7 vCPU-hours."]}}